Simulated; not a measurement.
{"material": "amorphous Al₀.₆Nd₀.₄O₁.₀₉N₀.₂₇ on GaN", "family": "amorphous insulators on GaN and silicon carbide", "design": {"channel": "GaN", "host": "Al", "guest": "Nd", "share": 0.4, "nitrogen": 0.2}, "what": "one cell of amorphous Al₀.₆Nd₀.₄O₁.₀₉N₀.₂₇", "formula": "Al28Nd19N13O51", "method": "Quenched from the melt with the learned potential PET-MAD, which also gave the vibrations, and relaxed with its cell in r²SCAN (our DFT code). The gap with vibrations is from one snapshot, so its difference from the gap at rest is noisy. A gap is at Γ. It passes over one filled level for every 20 anions, and up to as many empty ones that are spread over fewer than ten atoms. The optical permittivity is from r²SCAN in VASP.", "check_against_measurements": {"summary": "Barriers for holes were compared with 18 photoemission values from three groups, mostly of simple oxides on GaN. A change of insulator within one group's values was 0.63 eV off, against 1.03 eV for predicting no change, but among the metal oxides alone it was hardly better than predicting no change. Barriers for electrons failed the same check (1.6 eV off, no better than no change), and oxynitrides, the interface's own dipole and the other properties are unchecked.", "properties": {"barrier for holes": {"bar": "missed, with an error in a change of 0.63 eV, where 0.5 was allowed and predicting no change gives 1.03", "least_change_taken_as_resolved": "0.65 eV"}}, "failed": {"barrier for electrons": "an error in a change of 1.63 eV, against a bar of 0.50 and 1.60 for predicting no change"}}, "known_limit": "Against 12 measured cases on GaN and SiC, ten of this method's conduction edges were within about 0.8 eV, as often high as low. MgO's was about 3 eV too low, and that of an oxide of Al and Ti 1.5 eV too high. So a change in the barrier for electrons between insulators was no better than predicting none. Where our DFT code holds a lanthanide's 4f shell in the core, it uses pslibrary's PAW files with an added f projector. That projector was set by agreement with VASP, so a repeat in VASP isn't wholly independent.", "caveats": ["The learned potential treated Nd as La. DFT has Nd with its 4f shell in the core, so the edges leave out any 4f levels.", "By our own rule, a cell is partly crystallised if its cations' strongest Bragg peak is over half a perfect crystal's. Glassy ones have 0.15 to 0.4 of it, and some lie between.", "The hybrid's gaps of these glasses can miss those of real films by about 2 eV either way. Silica's is 9.9 eV against a measured 8.9 (Afanas'ev and Stesmans, 2000), and MgO's barriers on GaN are 2.3 eV for holes and 0.1 for electrons, against a measured 1.2 and 2.8 (Supardan and colleagues, 2019)."], "quench_ps": 13.8, "partly_crystallised": false, "density_g_cm3": 4.653, "optical_permittivity_zz": 3.598, "gap_ev": {"r2scan": 3.027, "hse06": 3.835, "dielectric_dependent_pbe0": 4.783, "dielectric_dependent_pbe0_with_vibrations": 4.668}, "cations": {"Al": {"anions_around": 4.036, "median_bond_angstrom": 1.798}, "Nd": {"anions_around": 6.579, "median_bond_angstrom": 2.448}}, "largest_force_left_ev_angstrom": 0.051, "structure_from_learned_potential": {"lattice_angstrom": [[11.795, 0.0, 0.0], [0.0, 11.795, 0.0], [0.0, 0.0, 11.795]], "sites_fractional": [["O", 0.5861, 0.6305, 0.7968], ["Al", 0.3465, 0.351, 0.6074], ["O", 0.0996, 0.222, 0.8435], ["N", 0.4899, 0.3279, 0.5552], ["Al", 0.6083, 0.58, 0.9352], ["O", 0.1369, 0.345, 0.2847], ["Al", 0.5717, 0.2417, 0.4429], ["O", 0.5303, 0.1682, 0.7428], ["O", 0.4502, 0.6877, 0.5641], ["Al", 0.879, 0.2687, 0.1433], ["O", 0.5623, 0.9545, 0.5756], ["Nd", 0.5236, 0.8153, 0.1809], ["O", 0.2697, 0.746, 0.4242], ["Nd", 0.082, 0.8584, 0.3265], ["O", 0.6269, 0.3438, 0.352], ["O", 0.3491, 0.347, 0.2849], ["O", 0.9497, 0.0798, 0.5453], ["Nd", 0.0967, 0.2146, 0.5847], ["Al", 0.284, 0.673, 0.2969], ["O", 0.9921, 0.3718, 0.5311], ["O", 0.6774, 0.1998, 0.5487], ["Al", 0.795, 0.7612, 0.6903], ["Al", 0.773, 0.9297, 0.238], ["Nd", 0.7618, 0.0211, 0.5862], ["Al", 0.7577, 0.4787, 0.0662], ["O", 0.1319, 0.5093, 0.1149], ["N", 0.7274, 0.9443, 0.3918], ["O", 0.8055, 0.5033, 0.4258], ["Al", 0.2477, 0.2205, 0.8244], ["Al", 0.2331, 0.4423, 0.2113], ["O", 0.9887, 0.1808, 0.0963], ["O", 0.2394, 0.397, 0.5098], ["Nd", 0.6991, 0.9658, 0.925], ["N", 0.7253, 0.7756, 0.2124], ["O", 0.5021, 0.2229, 0.1521], ["Nd", 0.8731, 0.4738, 0.6365], ["O", 0.8765, 0.389, 0.0452], ["Nd", 0.0072, 0.4813, 0.3615], ["N", 0.9098, 0.8437, 0.6246], ["Al", 0.5752, 0.9736, 0.4216], ["O", 0.2726, 0.351, 0.8975], ["Al", 0.3944, 0.8023, 0.4839], ["Al", 0.2444, 0.3148, 0.3855], ["N", 0.2833, 0.2325, 0.679], ["O", 0.6192, 0.8112, 0.9974], ["O", 0.4665, 0.9517, 0.8523], ["N", 0.7666, 0.6122, 0.9869], ["Al", 0.1993, 0.882, 0.6509], ["Al", 0.6229, 0.1439, 0.1133], ["O", 0.8113, 0.1007, 0.8171], ["O", 0.1647, 0.5369, 0.8301], ["O", 0.5253, 0.6196, 0.0595], ["O", 0.4262, 0.6567, 0.2659], ["Al", 0.7564, 0.4072, 0.3227], ["Nd", 0.3536, 0.1128, 0.2574], ["O", 0.422, 0.5114, 0.8998], ["O", 0.7474, 0.22, 0.0948], ["N", 0.2726, 0.697, 0.9828], ["O", 0.73, 0.6603, 0.601], ["O", 0.8487, 0.8225, 0.9753], ["N", 0.9305, 0.9318, 0.1844], ["O", 0.3432, 0.14, 0.9116], ["Nd", 0.0061, 0.0549, 0.8485], ["Al", 0.0135, 0.9567, 0.5932], ["Nd", 0.4504, 0.3241, 0.9942], ["O", 0.8986, 0.674, 0.7716], ["Al", 0.8927, 0.6803, 0.9215], ["Al", 0.3838, 0.5947, 0.0184], ["Al", 0.5962, 0.268, 0.654], ["N", 0.1266, 0.0118, 0.6965], ["O", 0.8766, 0.3343, 0.2764], ["O", 0.9712, 0.6888, 0.3428], ["O", 0.637, 0.4293, 0.9774], ["O", 0.6685, 0.0058, 0.148], ["O", 0.3519, 0.475, 0.112], ["Al", 0.1502, 0.6555, 0.0832], ["Nd", 0.2224, 0.5969, 0.5623], ["Al", 0.0108, 0.7284, 0.6674], ["Nd", 0.5642, 0.5351, 0.629], ["O", 0.6763, 0.3767, 0.7173], ["N", 0.0357, 0.7015, 0.9838], ["O", 0.9151, 0.3856, 0.8082], ["Nd", 0.5167, 0.8148, 0.7228], ["N", 0.1556, 0.7524, 0.7286], ["O", 0.1587, 0.0295, 0.2295], ["O", 0.3954, 0.9634, 0.1291], ["O", 0.1154, 0.8745, 0.5204], ["O", 0.3514, 0.4837, 0.6833], ["O", 0.2241, 0.5431, 0.3284], ["Al", 0.0409, 0.0457, 0.1381], ["Al", 0.7366, 0.7452, 0.0639], ["Al", 0.1601, 0.6841, 0.8684], ["Nd", 0.0576, 0.3933, 0.9431], ["N", 0.4988, 0.1113, 0.3999], ["O", 0.0261, 0.6069, 0.58], ["O", 0.7057, 0.862, 0.7517], ["O", 0.4696, 0.8729, 0.3776], ["N", 0.0834, 0.9605, 0.0052], ["O", 0.5819, 0.1391, 0.9612], ["Al", 0.4773, 0.0971, 0.8608], ["Al", 0.3007, 0.4773, 0.8226], ["O", 0.2502, 0.1757, 0.4388], ["O", 0.7082, 0.4889, 0.2047], ["Al", 0.9803, 0.8528, 0.0497], ["Nd", 0.7642, 0.2828, 0.8803], ["Nd", 0.3906, 0.0903, 0.5779], ["Nd", 0.2839, 0.9239, 0.9884], ["Nd", 0.7934, 0.717, 0.3977], ["Nd", 0.5061, 0.4788, 0.2492], ["O", 0.1907, 0.74, 0.2005], ["O", 0.3412, 0.8863, 0.6023]]}, "structure_after_r2scan": {"lattice_angstrom": [[11.752, 0.011, 0.211], [0.011, 11.596, 0.253], [0.211, 0.253, 11.778]], "sites_fractional": [["O", 0.5832, 0.6689, 0.8133], ["Al", 0.3405, 0.3491, 0.6059], ["O", 0.0939, 0.213, 0.8439], ["N", 0.4854, 0.3241, 0.5593], ["Al", 0.6206, 0.6616, 0.9532], ["O", 0.1337, 0.3363, 0.2833], ["Al", 0.5715, 0.2471, 0.4457], ["O", 0.5238, 0.1552, 0.7426], ["O", 0.4578, 0.6918, 0.5844], ["Al", 0.8784, 0.2717, 0.1435], ["O", 0.562, 0.9642, 0.5761], ["Nd", 0.5334, 0.8065, 0.199], ["O", 0.2765, 0.7321, 0.4268], ["Nd", 0.0927, 0.853, 0.3154], ["O", 0.6229, 0.352, 0.3492], ["O", 0.3466, 0.3404, 0.2779], ["O", 0.9462, 0.0875, 0.5406], ["Nd", 0.0972, 0.2116, 0.5857], ["Al", 0.2916, 0.6633, 0.2965], ["O", 0.9929, 0.3715, 0.5241], ["O", 0.6795, 0.2066, 0.5491], ["Al", 0.7877, 0.7607, 0.6913], ["Al", 0.7808, 0.935, 0.2435], ["Nd", 0.7616, 0.024, 0.5766], ["Al", 0.7479, 0.4787, 0.0596], ["O", 0.1279, 0.5067, 0.112], ["N", 0.7315, 0.9545, 0.3945], ["O", 0.8075, 0.5108, 0.4201], ["Al", 0.2437, 0.2119, 0.8307], ["Al", 0.2306, 0.4358, 0.203], ["O", 0.0001, 0.1962, 0.0985], ["O", 0.235, 0.3876, 0.5059], ["Nd", 0.6934, 0.967, 0.9223], ["N", 0.7381, 0.7773, 0.233], ["O", 0.5027, 0.2252, 0.1474], ["Nd", 0.8631, 0.4656, 0.6287], ["O", 0.8714, 0.3915, 0.0382], ["Nd", 0.004, 0.4741, 0.3508], ["N", 0.9015, 0.8378, 0.602], ["Al", 0.5773, 0.9769, 0.4227], ["O", 0.2652, 0.3432, 0.9], ["Al", 0.3966, 0.7929, 0.4895], ["Al", 0.2405, 0.3087, 0.3821], ["N", 0.2789, 0.226, 0.6828], ["O", 0.6344, 0.7984, 0.0159], ["O", 0.4773, 0.941, 0.8747], ["N", 0.7718, 0.6228, 0.9943], ["Al", 0.1932, 0.8798, 0.6363], ["Al", 0.6241, 0.1414, 0.1115], ["O", 0.8142, 0.1011, 0.8343], ["O", 0.1521, 0.5352, 0.8387], ["O", 0.5141, 0.6208, 0.0556], ["O", 0.4357, 0.6407, 0.2751], ["Al", 0.752, 0.4202, 0.3199], ["Nd", 0.365, 0.1158, 0.2583], ["O", 0.4175, 0.5091, 0.8736], ["O", 0.7534, 0.2122, 0.0966], ["N", 0.2736, 0.6985, 0.9678], ["O", 0.7294, 0.6474, 0.6156], ["O", 0.8544, 0.8375, 0.9836], ["N", 0.9429, 0.937, 0.1901], ["O", 0.3381, 0.1287, 0.9201], ["Nd", 0.004, 0.0454, 0.8407], ["Al", 0.008, 0.9566, 0.577], ["Nd", 0.4543, 0.3225, 0.9812], ["O", 0.8959, 0.6889, 0.7785], ["Al", 0.8984, 0.692, 0.9262], ["Al", 0.3842, 0.5904, 0.9967], ["Al", 0.5916, 0.2649, 0.6571], ["N", 0.1143, 0.0061, 0.6823], ["O", 0.8714, 0.3426, 0.2718], ["O", 0.9875, 0.6872, 0.3428], ["O", 0.6317, 0.411, 0.9934], ["O", 0.6731, 0.9992, 0.145], ["O", 0.35, 0.4671, 0.0953], ["Al", 0.1551, 0.6544, 0.078], ["Nd", 0.2005, 0.5834, 0.5528], ["Al", 0.0021, 0.7255, 0.6629], ["Nd", 0.5441, 0.5401, 0.681], ["O", 0.6644, 0.372, 0.7281], ["N", 0.039, 0.7123, 0.9864], ["O", 0.9136, 0.384, 0.802], ["Nd", 0.5117, 0.8344, 0.7182], ["N", 0.1491, 0.744, 0.7124], ["O", 0.1818, 0.0226, 0.2015], ["O", 0.416, 0.9578, 0.1495], ["O", 0.1166, 0.8822, 0.502], ["O", 0.3301, 0.4835, 0.6756], ["O", 0.2159, 0.5371, 0.3213], ["Al", 0.0521, 0.0546, 0.1303], ["Al", 0.7598, 0.7501, 0.0877], ["Al", 0.1579, 0.688, 0.8612], ["Nd", 0.0506, 0.3817, 0.9409], ["N", 0.5011, 0.1161, 0.3991], ["O", 0.0094, 0.6009, 0.5835], ["O", 0.706, 0.8728, 0.7482], ["O", 0.4814, 0.8656, 0.3852], ["N", 0.0889, 0.9693, 0.999], ["O", 0.5825, 0.1398, 0.9596], ["Al", 0.4738, 0.0894, 0.8691], ["Al", 0.2859, 0.4722, 0.8192], ["O", 0.2464, 0.1661, 0.4389], ["O", 0.705, 0.4999, 0.1996], ["Al", 0.9875, 0.8606, 0.0524], ["Nd", 0.7635, 0.2852, 0.8875], ["Nd", 0.3873, 0.0933, 0.5746], ["Nd", 0.2837, 0.9199, 0.0259], ["Nd", 0.8108, 0.7188, 0.4151], ["Nd", 0.5072, 0.464, 0.2244], ["O", 0.2106, 0.7411, 0.1904], ["O", 0.3392, 0.89, 0.5958]]}, "run_times": ["r²SCAN and HSE06 on the channel's crystal in our DFT code (4 atoms): 11 s on 16 vCPUs (Intel Xeon).", "melt, quench and vibrations of the glass with PET-MAD, 6 runs (111 atoms): 2,066 to 3,667 s each on 4 vCPUs (AMD EPYC).", "r²SCAN relaxation of the glass in our DFT code, 6 runs (111 atoms): 195 to 579 s each on 16 vCPUs (AMD EPYC, Intel Xeon).", "levels of the glass in our DFT code, once with HSE06 and twice with dielectric-dependent PBE0, 6 runs (111 atoms): 138 to 622 s each on 16 vCPUs (AMD EPYC, Intel Xeon).", "melt and quench of the insulator on the channel with PET-MAD, 10 runs (294 atoms): 1,301 to 6,378 s each on 16 vCPUs (AMD EPYC).", "r²SCAN relaxation of the stack in our DFT code, 10 runs (384 atoms): 486 to 2,043 s each on 16 vCPUs (AMD EPYC, Intel Xeon)."]}